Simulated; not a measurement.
{"formula": "LaScIr4", "space_group": "F-43m", "property": "plasma frequency and Fermi velocity", "method": {"name": "r²SCAN", "program": "The DFT code and BoltzTraP2 26.3.1", "known_error": "In our tests on 28 metals, its plasma frequencies missed the measured ones by 13% in the median and were mostly too high, most of all in the magnets Fe and FeSn, at 1.7 and 2.6 times the measured."}, "notes": ["BoltzTraP2 interpolated the bands from 413 irreducible k-points. The sums over the Fermi surface are at 300 K, without spin–orbit coupling. The plasma frequency is Drude's, unscreened. All electrons are taken to have one mean free path λ, which isn't calculated. Correlations that make electrons heavier are left out."], "caution": "The crystal's structure or ground state is in some doubt; see the notes after the results.", "values": {"plasma_frequency_eV": 2.18, "rms_fermi_velocity_1e5_m_per_s": 2.6, "resistivity_times_mean_free_path_1e-16_ohm_m2": 31.5}, "structure": {"cell": {"a": 7.549}, "sites": [["La", "4a", 0, 0, 0], ["Sc", "4c", 0.25, 0.25, 0.25], ["Ir", "16e", 0.6244, 0.6244, 0.6244]], "relaxed_in": "r²SCAN", "starting_structure": "a calculated one from the Alexandria database"}, "ground_state": {"method": "r²SCAN", "program": "dft", "energy_above_hull_meV_per_atom": 89, "magnetic_order": "none"}, "notes_on_the_results": {"notes": ["On their own k-mesh, these sums have 0.48 states per eV and atom at the Fermi level.", "The remaining notes are on the crystal's structure and ground state.", "Spin–orbit coupling takes the ground state's density of states at the Fermi level from 0.47 to 0.71 per eV per atom. So large a change may come from a sharp peak, and is then unreliable."]}, "run_times": {"this_property": ["r²SCAN single point with band energies, 6 runs (6 atoms, 432 k-points): from 13 s (bands at 165 k-points) to 68 s (bands at 320 k-points) on 4 vCPUs (Intel Xeon), summing to 3.2 min.", "r²SCAN single point with band energies (6 atoms, 432 k-points, bands at 413 k-points): 27 s on 16 vCPUs (Intel Xeon).", "BoltzTraP2, band interpolation and Boltzmann transport, 4 runs (6 atoms, 6 bands): from 4 s (35 irreducible k-points) to 6 s (413 irreducible k-points) on 4 vCPUs (AMD EPYC), summing to 19 s.", "Together these used 21 vCPU-minutes."]}}